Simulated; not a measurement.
{"formula": "Y6NSe3S2", "space_group": "C2/m", "property": "relaxed structure and formation energy", "method": {"name": "r²SCAN", "program": "dft", "known_error": "On compounds other than oxides and halides in our tests, it missed measured formation enthalpies by 0.06 eV per atom and volumes by 1.6% on average. Its competing phases and elements may have used any of our builds. Put on one zero, their energies agreed within 0.13 meV per atom in nine of ten, but about one magnetic run in fifty ended in another state."}, "notes": ["A learned potential took the relaxation's first steps, and DFT finished it. No distortion of lower symmetry was looked for, except any that an order of spins or orbitals brings, so the crystal may be unstable against one.", "The hull is built from a list of measured and predicted phases of these elements, in the same method. Most of those were relaxed by a learned potential and then loosely by DFT, which in a few left the potential's cell as it was.", "In our tests the cohesive energies of 22 transition metals missed by 0.4 eV per atom on average, and a compound carries its elements' errors in proportion.", "The states at the Fermi level are averaged over about 0.1 eV.", "A label such as Y1 counts that element's sites, in the structure's order.", "Our list of phases has no other structure of this formula, so none was compared."], "values": {"formation_energy_eV_per_atom": -2.069, "energy_above_hull_meV_per_atom": 29, "cohesive_energy_eV_per_atom": 5.65, "band_gap_eV": 0.0, "states_at_fermi_level_per_eV_per_atom": 0.31, "unenhanced_sommerfeld_coefficient_mJ_per_K2_per_mol_of_atoms": 0.73, "density_g_per_cm3": 5.48, "volume_Å3_per_atom": 21.43, "magnetic_order": "none", "dimensions_of_bonding": 3, "is_polar": false, "nearest_neighbours_Å": {"Y–N": 2.49, "Y–S": 2.71, "Y–Se": 2.88}, "neighbours": {"Y1": "1 N at 2.50 Å, 2 S at 2.72 Å, 3 Se (2 at 2.90 and 1 at 3.06 Å) and 4 Y (2 at 3.46 and 2 at 3.60 Å) [YNS₂Se₃ octahedron, angles 82 to 96°]", "Y2": "1 N at 2.49 Å, 2 S at 2.71 Å, 3 Se (2 at 2.88 and 1 at 3.03 Å) and 4 Y (1 at 3.45, 1 at 3.46 and 2 at 3.60 Å) [YNS₂Se₃ octahedron, angles 81 to 97°]", "N": "6 Y (4 at 2.49 and 2 at 2.50 Å)", "Se1": "6 Y (4 at 2.88 and 2 at 3.06 Å)", "Se2": "6 Y (2 at 2.88, 2 at 2.90 and 2 at 3.03 Å)", "S": "6 Y (4 at 2.71 and 2 at 2.72 Å)"}, "lowest_mixture_of_other_formulas": [{"formula": "Y2SeS", "space_group": "R-3m", "share_of_atoms": 0.583, "formation_energy_eV_per_atom": -2.153, "structure_is_from": "Alexandria"}, {"formula": "Y6Se5S", "space_group": "C2/m", "share_of_atoms": 0.25, "formation_energy_eV_per_atom": -2.061, "structure_is_from": "Alexandria"}, {"formula": "YN", "space_group": "Fm-3m", "share_of_atoms": 0.167, "formation_energy_eV_per_atom": -1.959, "structure_is_from": "the Materials Project"}], "energy_above_that_mixture_meV_per_atom": 29}, "structure": {"cell": {"a": 6.743, "b": 11.66, "c": 6.916, "beta": 108.93}, "sites": [["Y", "4i", 0.2369, 0, 0.7867], ["Y", "8j", 0.2243, 0.1544, 0.2105], ["N", "2a", 0, 0, 0], ["Se", "2d", 0, 0.5, 0.5], ["Se", "4h", 0, 0.1714, 0.5], ["S", "4g", 0, 0.3339, 0]], "relaxed_in": "r²SCAN", "before_relaxation": {"source": "a calculated one from the Alexandria database", "space_group": "C2/m", "cell": {"a": 6.767, "b": 11.704, "c": 6.943, "beta": 108.95}, "sites": [["Y", "4i", 0.2357, 0, 0.7855], ["Y", "8j", 0.2239, 0.1536, 0.2106], ["N", "2a", 0, 0, 0], ["Se", "2d", 0, 0.5, 0.5], ["Se", "4h", 0, 0.1721, 0.5], ["S", "4g", 0, 0.3338, 0]]}}, "notes_on_the_results": {"notes": ["Through its 1 N, 3 Se and 2 S, each Y shares edges with 12 Y, and corners with 6 Y (Y–N/S/Se–Y 172 to 180°).", "The formation energy is relative to hcp Y (ferromagnetic in r²SCAN, unlike the real metal; the moments lower that metal by about 40 meV per Y atom), N₂ molecules, trigonal Se and orthorhombic S₈.", "No lower state came from starting with parallel spins."]}, "run_times": {"relaxation_and_ground_state": ["The learned potential PET-MAD, first guess at the structure, which DFT may not use (12 atoms): 13 s on 4 vCPUs (AMD EPYC).", "r²SCAN single point, 2 runs (12 atoms): 16 s (135 k-points, light settings) and 18 s (32 k-points, spin-polarised) on 4 vCPUs (AMD EPYC).", "r²SCAN single point, 3 runs (12 atoms): from 10 s (135 k-points, spin-polarised, light settings) to 13 s (360 k-points) on 16 vCPUs (AMD EPYC), summing to 33 s.", "r²SCAN relaxation (12 atoms, 180 k-points, 5 steps): 16 s on 16 vCPUs (AMD EPYC).", "r²SCAN single point with band energies (12 atoms, 192 k-points, bands at 222 k-points): 22 s on 16 vCPUs (AMD EPYC).", "Together these used 22 vCPU-minutes."]}}